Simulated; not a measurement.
{"step": "Mo((CH3)3CN)2(N(CH3)2)2* → Mo(CH3C(CH2)(CH3)N)((CH3)3CN)(N(CH3)2)2* + H*", "face": "tetragonal MoSi₂(110)", "about": "Part of a network of reactions for the thermal atomic layer deposition of MoSi2 on itself. The slab was cut from the crystal at rev-vdW-DF2's lattice (a = 3.215, c = 7.867 Å), and is 6.8 Å thick, with its lowest 50% of atoms held and Mo and Si outermost. In rev-vdW-DF2 its surface energy is 8% above that of the lowest face that was tried, (112), at chemical potentials midway between those of the film's equilibria with its two neighbouring solids. In rev-vdW-DF2's tests of this slab with Cl, CO and an adatom, a finer k-mesh than the energies' moved an energy of adsorption by up to 0.005 eV (0.2%), a wider cell (where the site was the same) by 0.007 eV (0.3%), and more held layers by 0.04 eV (2.1%), where the percentages are of those energies' mean size. The film is taken to be this form of the crystal, though it may grow in another, or be amorphous.", "method": "Plane-wave PAW DFT in our DFT code. rev-vdW-DF2 made the structures and vibrations, from starts that learned potentials proposed, and r²SCAN+rVV10, optB88-vdW and RPBE are single points on those structures. optB88-vdW is close kin to rev-vdW-DF2, so their agreement shows little, and RPBE has no dispersion, so it binds large fragments too weakly. A star marks what is adsorbed. Each fragment is alone in its cell on a clean face, where a film that grows is crowded and rough. Energies are electronic, with no zero-point energy unless they say so. The slab is Mo36Si72, with its lowest 54 atoms held, in a cell of 1.61 nm² by 25 Å, with a dipole correction. Its k-mesh is 2×2 shifted for structures and 3×3 shifted for energies, which are extrapolated from a Gaussian smearing of 0.2 eV. Each energy had a search for lower electronic states. rev-vdW-DF2's also tested for a magnet, and the other methods have spin only where it found one. Wavenumbers are with the slab held still, so by the reduced mass the stretch of a bond to one of its atoms is too low, by up to about half where that atom is much the lighter. Reactants and products are each at their lowest found, and apart, from runs that aren't among those timed here. For a metal complex that any cycle doses, a whole silane, H2, O2, O3 and N2O, that is only among the forms in which it lands from the gas. Free molecules and solids were relaxed in rev-vdW-DF2 too, in cells and meshes of their own, and each method has one cutoff for them and the slab. Atoms count as bonded within 1.22 times the sum of their covalent radii plus 0.1 Å, and hollows of different stacking aren't told apart.", "search": "The learned potential PET-MAD began 18 scans and 40 guesses with the bonds half made, and refined the lowest, which it also tried at 24 other places. Another learned potential climbed from 32 copies of the lowest tops. DFT tried 3 of the lowest paths, and a lower one may exist. Moves between sites and conformers are taken to be faster than the step. One calculator jumped between all these structures, which is the likely cause of any warning on its trajectory's energy.", "known_errors": ["Against 15 barriers of small molecules on Ru, Rh, Ir and NiAl, derived from measurements (three are those of functionals that match molecular beams, one of them RPBE), the mean absolute error was 0.41 eV (46% of the mean size) in rev-vdW-DF2, 0.50 (55%) in r²SCAN+rVV10, 0.35 (39%) in optB88-vdW and 0.16 (18%) in RPBE. On average rev-vdW-DF2 put the 7 from the gas 0.56 eV (77%) too low, the 5 splittings on the surface 0.29 eV (31%) too low and the 3 recombinations 0.28 eV (22%) too high. In rev-vdW-DF2, 29 differences between them of over 0.2 eV (0.87 on average) were 58% off, and 86% had the right sign. So rev-vdW-DF2 missed our pass mark (0.2 eV and 25%, with differences under 50% off and 85% right in sign). RPBE met it. Trends between faces are barely tested. No measured case had a halogen, a precursor or a large ligand, or was on Mo or a silicide.", "In all 26 whole reactions that were checked against tabulated enthalpies (of metal halides, carbonyls and RuO₄), all four methods put the way from the gaseous precursor to the film too far uphill, by a mean 1.6 to 1.9 eV a molecule (47% to 57% of the mean size). Their spread doesn't show this error, and how it's shared among the steps is unknown.", "A random 162 steps were searched again on PET-MAD alone, about three times as hard and from another seed. In rev-vdW-DF2 its top was over 0.1 eV lower (about 14% of a typical barrier) in 24, and that much higher in 11. Only 10 of the lower ones were converged saddles that lead to the products, and those were at most 0.5 eV lower.", "As a test of the program alone, VASP made r²SCAN+rVV10 single points on the same structures for 1099 steps of smaller fragments without spin. Its barriers differed from our DFT code's by a mean 0.004 eV (0.6% of their mean size), and by at most 0.03."], "outcome": "The top is a saddle that was converged on DFT's forces, with a negative curvature along its mode. DFT relaxations from its two sides gave the structures before and after it. Those could stop at 0.05 eV/Å, so either may be a shelf and no true minimum.", "top_above_the_reactants_eV": {"rev-vdW-DF2": 0.84, "r²SCAN+rVV10": 0.95, "optB88-vdW": 0.93, "RPBE": 1.04, "range": "0.20 eV, 21% of their mean size (0.11 eV without RPBE)"}, "top_above_the_free_molecule_eV": {"rev-vdW-DF2": -2.34, "r²SCAN+rVV10": -2.36, "optB88-vdW": -2.35, "RPBE": 1.64, "range": "4.00 eV, 184% of their mean size (0.02 eV without RPBE)", "signs": "differ, but only by RPBE's"}, "reaction_energy_eV": {"rev-vdW-DF2": -0.05, "r²SCAN+rVV10": -0.09, "optB88-vdW": 0.06, "RPBE": 0.33, "range": "0.42 eV, 317% of their mean size (0.15 eV without RPBE)", "signs": "differ"}, "rates": {"about": "By transition-state theory, at kT/h over the highest in free energy of the top and the two sides, with no tunnelling, diffusion or count of equivalent paths. Where two fragments meet, a constant is per site, and is to be multiplied by both coverages. The adsorbate's atoms vibrate harmonically on a rigid slab, with imaginary modes and those under 50 cm⁻¹ raised to that, which understates the entropy of what is loosely bound.", "°C": [200, 300, 400], "forward": {"rev-vdW-DF2_zero_point_change_to_the_top_eV": -0.15, "rev-vdW-DF2_prefactor_over_the_top_at_300_°C_per_s": "2.1e+12", "log10_rate_constant_per_s": {"rev-vdW-DF2": [4.9, 6.2, 7.2], "r²SCAN+rVV10": [3.7, 5.2, 6.3], "optB88-vdW": [4.0, 5.5, 6.5], "RPBE": [2.7, 4.4, 5.6], "range": [2.2, 1.8, 1.6], "range_without_RPBE": [1.2, 1.0, 0.9]}}, "backward": {"rev-vdW-DF2_zero_point_change_to_the_top_eV": 0.02, "rev-vdW-DF2_prefactor_over_the_top_at_300_°C_per_s": "5.4e+12", "log10_rate_constant_per_s": {"rev-vdW-DF2": [3.0, 4.8, 6.0], "r²SCAN+rVV10": [1.4, 3.4, 4.8], "optB88-vdW": [3.3, 4.9, 6.1], "RPBE": [4.9, 6.3, 7.2], "range": [3.5, 2.9, 2.4], "range_without_RPBE": [1.9, 1.5, 1.3]}}, "from_the_gas": {"about": "Of an ideal gas that is trapped at every collision, and then either leaves or takes this step, on 15 sites a nm².", "collisions_per_site_and_s_at_10_Pa": [4500.0, 4100.0, 3700.0], "log10_chance_per_collision": {"rev-vdW-DF2": [0.0, 0.0, 0.0], "r²SCAN+rVV10": [0.0, 0.0, 0.0], "optB88-vdW": [0.0, 0.0, 0.0], "RPBE": [-28.1, -25.2, -23.2], "range": [28.1, 25.2, 23.2], "range_without_RPBE": [0.0, 0.0, 0.0]}}}, "in_rev-vdW-DF2": {"apart": {"Mo((CH3)3CN)2(N(CH3)2)2*": "Mo to 2 Mo and 2 Si; H to 1 Mo; N to 1 Mo (×2)", "Mo(CH3C(CH2)(CH3)N)((CH3)3CN)(N(CH3)2)2*": "Mo to 2 Mo and 2 Si; C to 1 Mo and 1 Si; H to 1 Mo (×2); N to 1 Mo and 1 Si; N to 1 Mo", "H*": "H to 1 Mo"}, "along_the_path": {"before": {"eV_against_the_top_on_the_structures_mesh": -0.84, "parting_C2–H5_Å": 1.13, "bonded": "Mo to 2 Mo and 2 Si; H to 1 Mo; N to 1 Mo (×2)"}, "top": {"eV_against_the_top_on_the_structures_mesh": 0.0, "parting_C2–H5_Å": 1.68, "bonded": "Mo to 2 Mo and 2 Si; C to 1 Mo; H to 1 Mo; N to 1 Mo (×2)"}, "after": {"eV_against_the_top_on_the_structures_mesh": -0.21, "parting_C2–H5_Å": 2.28, "bonded": "Mo to 2 Mo and 2 Si; C to 1 Mo; H to 1 Mo and 1 Si; N to 1 Mo (×2)"}}, "at_the_top": {"bonds_to_the_slab_Å": {"Mo1–Si(s)": [2.51, 2.66], "Mo1–Mo(s)": [2.96, 3.12], "C2–Mo(s)": [2.43], "H5–Mo(s)": [1.77], "N29–Mo(s)": [1.93], "N43–Mo(s)": [2.21]}, "own_bonds_Å": {"C2–C6": 1.54, "C6–C7": 1.54, "C6–C11": 1.55, "Mo1–N15": 1.77, "C6–N15": 1.45, "C16–C20": 1.54, "C20–C21": 1.54, "C20–C25": 1.54, "Mo1–N29": 2.17, "C20–N29": 1.5, "Mo1–N34": 2.11, "C30–N34": 1.46, "N34–C35": 1.42, "C35–H38": 1.17, "Mo1–N43": 2.33, "C39–N43": 1.47, "N43–C44": 1.47}, "bader_charge_e": -1.12, "bader_charges_e": {"Mo1": 1.55, "C2": -0.21, "C6": 0.39, "C7": 0.02, "C11": 0.03, "N15": -1.01, "C16": 0.01, "C20": 0.34, "C21": 0.02, "C25": 0.02, "N29": -1.05, "C30": 0.35, "N34": -1.07, "C35": 0.36, "C39": 0.32, "N43": -1.07, "C44": 0.32}, "work_function_eV": {"clean": 4.45, "with_it": 3.87}, "d_band_centre_of_the_bonded_atoms_when_clean_eV": -0.11, "largest_move_of_a_slab_atom_Å": 0.34, "wavenumbers_cm-1": "885i 60 71 83 84 110 117 128 145 149 153 166 170 177 185 198 203 209 223 231 235 247 251 260 274 279 284 295 298 304 321 326 341 356 377 381 389 404 408 431 439 486 494 503 506 517 526 550 568 583 746 773 819 888 893 894 897 906 910 916 919 977 989 1000 1005 1014 1045 1049 1064 1070 1084 1100 1103 1112 1135 1141 1143 1164 1176 1179 1182 1190 1204 1299 1328 1329 1333 1353 1361 1366 1376 1387 1394 1398 1405 1409 1412 1418 1419 1419 1423 1429 1431 1433 1436 1440 1441 1451 1452 1465 1465 1754 2234 2851 2856 2859 2887 2898 2909 2920 2923 2932 2936 2938 2945 2960 2970 2981 2982 2991 2996 2997 3002 3007 3014 3031 3034 3036 3042 3048 3090", "structure_Å": "Mo1 0.00 0.00 2.18; C2 3.64 -1.71 2.33; H3 4.42 -2.39 2.73; H4 4.10 -0.71 2.33; H5 3.25 -2.99 1.32; C6 2.46 -1.72 3.33; C7 1.98 -3.16 3.56; H8 1.26 -3.22 4.38; H9 1.52 -3.58 2.65; H10 2.85 -3.79 3.82; C11 2.98 -1.17 4.68; H12 3.77 -1.84 5.08; H13 3.41 -0.17 4.56; H14 2.16 -1.12 5.41; N15 1.35 -0.89 2.91; C16 -1.54 -3.94 3.25; H17 -0.47 -4.09 3.04; H18 -2.12 -4.45 2.48; H19 -1.77 -4.42 4.22; C20 -1.90 -2.44 3.33; C21 -1.36 -1.88 4.66; H22 -1.69 -2.52 5.48; H23 -1.73 -0.87 4.83; H24 -0.26 -1.84 4.66; C25 -3.43 -2.34 3.37; H26 -3.89 -2.67 2.43; H27 -3.77 -1.31 3.58; H28 -3.81 -2.99 4.17; N29 -1.33 -1.72 2.15; C30 -1.35 1.56 4.54; H31 -2.01 1.05 5.27; H32 -0.32 1.41 4.88; H33 -1.58 2.64 4.60; N34 -1.54 1.02 3.20; C35 -2.90 1.09 2.78; H36 -3.60 1.32 3.61; H37 -3.24 0.17 2.29; H38 -3.08 1.96 2.03; C39 0.48 3.23 2.88; H40 0.53 3.18 3.98; H41 -0.57 3.31 2.57; H42 1.02 4.15 2.58; N43 1.12 2.04 2.28; C44 2.43 1.94 2.94; H45 3.02 2.87 2.79; H46 2.30 1.80 4.03; H47 3.01 1.10 2.55; Si(s) 1.16 -0.62 0.05; Si(s) -1.21 0.82 -0.04; Mo(s) -1.23 -1.85 0.22; Mo(s) 1.09 2.01 0.07; Mo(s) 3.38 -1.91 -0.08"}}, "notes": ["Whatever has over nine atoms other than H is in a wider cell than the rest. Each energy is taken against its own cell's clean slab.", "In RPBE the reactant lies above the free molecule at this structure, so that method's rates here mean little."], "run_times": ["a search for a fragment's poses with the learned potential PET-MAD (155 atoms): 3,640 s on 16 vCPUs (AMD EPYC).", "a search for a step's saddles with the learned potential PET-MAD (155 atoms): 980 s on 16 vCPUs (AMD EPYC).", "rev-vdW-DF2 search for a saddle and its ends in our DFT code, with the learned potential PET-MAD choosing the steps (155 atoms): 1,337 s on 16 vCPUs (AMD EPYC).", "rev-vdW-DF2 relaxation of a slab in our DFT code (108 atoms): 53 s on 16 vCPUs (Intel Xeon).", "rev-vdW-DF2 single point on a slab in our DFT code, with a search for lower electronic states, 3 runs (108 to 155 atoms): 39 to 999 s each on 16 vCPUs (AMD EPYC, Intel Xeon).", "r²SCAN+rVV10 single point on a slab in our DFT code, with a search for lower electronic states, 2 runs (108 to 155 atoms): 197 to 594 s each on 16 vCPUs (AMD EPYC, Intel Xeon).", "optB88-vdW single point on a slab in our DFT code, with a search for lower electronic states, 2 runs (108 to 155 atoms): 76 to 166 s each on 16 vCPUs (AMD EPYC, Intel Xeon).", "RPBE single point on a slab in our DFT code, with a search for lower electronic states, 2 runs (108 to 155 atoms): 95 to 147 s each on 16 vCPUs (Intel Xeon).", "searches for saddles and their ends with a learned potential, and not DFT (155 atoms): 24 s on one shared H100.", "rev-vdW-DF2 force constants of an adsorbate by finite differences in our DFT code, 8 runs (155 atoms): 813 to 1,543 s each on 16 vCPUs (AMD EPYC, Intel Xeon)."]}